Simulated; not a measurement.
{"material": "amorphous Si₇₆Al₁₈B₆ oxide", "family": "silicate glasses and oxynitrides", "design": {"base": "Si", "second": "Al", "second_percent": 18, "third": "B", "third_percent": 6, "fourth": null, "fourth_percent": 0, "nitrogen": 0}, "nominal_atomic_percent": {"Al": 6.25, "B": 2.08, "O": 65.28, "Si": 26.39}, "method": "One cell of this glass, which learned potentials quenched from the melt and DFT then relaxed. One cell's values scatter about the glass's. Springs kept the hot anions from pairing. So fast a quench leaves more disorder than a real glass has, and the composition may really crystallise or unmix. VASP then calculated the cells in r²SCAN+rVV10 at one k-point, without spin. A cell counts as relaxed if no force is over 0.15 eV/Å. A learned potential proposes how the ions follow a strain or a field, and directions in which it slides are pinned. That can leave one cell's modulus a fifth too high. The moduli are Voigt's averages, an upper bound. Neighbours are counted within 1.32 times the cation's usual distance to its three nearest anions, and their means are over the cations. The mean bond length averages each kind of bond's median. The formation energy is from the elements' crystals and molecules, whose runs had their own cutoff and k-meshes, with no correction. The electrons' responses are plain r²SCAN's. The spectrum is of independent electrons on a finer mesh, with the empty bands raised by HSE06's shift. Tauc's line is fitted where α is 30,000 to 200,000 per cm, and no gap is given where it ends well below the cells' lowest transitions. The index is at 633 nm, from ε∞ in a finite field, with that spectrum's dispersion.", "check_against_measurements": {"summary": "Against measurements on dense films and bulk glasses of oxides and oxynitrides, this method's mean error, and its root-mean-square error in a change, were: density 1% low and 5% (45 cases); Young's modulus 18% low and 21% (29 cases); index 1% high and 3% (34 cases); dielectric constant κ 3% low and 37% (76 cases); Tauc gap 13% low and 23% (31 cases, and 1 with no value). Over amorphous materials of all sorts, they were 1% high and 2% for 50 bond lengths, and 1% high and 13% for 53 coordination numbers. No formation energy or thermal conductivity was compared.", "properties": {"density": {"bar": "met", "least_change_taken_as_resolved": "12%"}, "Young's modulus": {"bar": "missed, with an error in a change of 21% (23% among films), against a bar of 11% and 64% for predicting no change", "least_change_taken_as_resolved": "26%"}, "refractive index": {"bar": "missed, with an error in a change of 4.1% among films, against a bar of 3.5% and 19% for predicting no change", "least_change_taken_as_resolved": "7%"}, "dielectric constant κ": {"bar": "missed, with an error in a change of 37% (45% among films), against a bar of 15% and 90% for predicting no change", "least_change_taken_as_resolved": "57%"}, "Tauc gap": {"bar": "missed, with an error in a change of 23%, against a bar of 9% and 39% for predicting no change", "least_change_taken_as_resolved": "26%"}, "mean bond length": {"bar": "missed, with an error in a change of 2.7% among films, against a bar of 2% and 22% for predicting no change", "least_change_taken_as_resolved": "4%"}, "mean coordination number": {"bar": "missed, with an error in a change of 13% (15% among films), against a bar of 10% and 69% for predicting no change", "least_change_taken_as_resolved": "17%"}}}, "atoms_in_the_cell": {"Al": 6, "B": 2, "O": 64, "Si": 26}, "density_g_per_cm3": 2.236, "youngs_modulus_gpa": 75.405, "mean_coordination": 3.882, "mean_bond_length_angstrom": 1.622, "formation_energy_ev_per_atom": -2.967, "bulk_modulus_gpa": 50.324, "shear_modulus_gpa": 30.155, "failures": [], "structure_from_the_learned_potential": {"cubic_cell_side_angstrom": 11.306, "positions_angstrom": {"Al": [[7.177, 4.104, 9.573], [6.749, 10.372, 3.154], [3.51, 8.266, 0.868], [8.163, 2.475, 7.294], [0.869, 0.639, 6.889], [3.014, 6.404, 9.737]], "B": [[6.983, 2.829, 0.512], [0.737, 6.052, 11.292]], "O": [[5.703, 3.456, 0.491], [0.693, 2.303, 6.706], [9.503, 8.416, 4.94], [8.893, 1.402, 8.401], [1.317, 5.848, 10.197], [4.046, 5.372, 10.63], [6.402, 10.514, 8.468], [6.139, 9.582, 4.606], [6.574, 5.753, 2.683], [2.903, 8.181, 6.049], [2.11, 10.837, 6.478], [2.247, 7.68, 1.878], [7.437, 9.009, 2.26], [7.756, 2.969, 10.72], [3.953, 5.658, 5.791], [8.519, 4.83, 4.268], [2.834, 8.052, 10.45], [8.904, 2.68, 5.798], [10.946, 10.195, 3.603], [8.212, 4.182, 8.116], [10.921, 4.007, 4.962], [1.703, 8.876, 8.235], [3.335, 2.913, 10.706], [3.918, 3.237, 6.951], [1.679, 10.615, 10.145], [0.483, 8.949, 5.824], [7.399, 2.15, 1.611], [1.236, 1.655, 0.065], [3.668, 9.93, 0.697], [1.714, 4.638, 6.474], [3.966, 9.96, 9.021], [10.926, 11.176, 7.699], [7.868, 8.869, 6.902], [8.932, 6.886, 2.659], [1.589, 5.422, 3.193], [5.32, 0.197, 10.753], [3.539, 6.644, 8.146], [9.94, 9.049, 1.5], [9.399, 2.572, 3.23], [4.536, 1.134, 8.432], [4.89, 7.338, 3.808], [10.577, 0.38, 10.246], [5.606, 11.058, 2.094], [7.272, 8.112, 9.279], [8.414, 7.44, 0.207], [0.219, 7.587, 3.555], [9.014, 6.423, 6.72], [5.42, 3.569, 9.193], [3.052, 3.606, 4.427], [4.901, 7.3, 1.195], [2.296, 3.315, 1.845], [3.583, 1.125, 1.281], [7.771, 0.407, 3.602], [10.699, 4.57, 7.575], [7.337, 7.143, 4.85], [9.564, 0.428, 1.782], [0.53, 10.71, 1.144], [6.453, 2.399, 7.147], [0.212, 6.268, 1.126], [9.306, 6.274, 9.285], [4.091, 5.126, 2.517], [8.93, 10.116, 8.984], [6.93, 5.69, 10.141], [5.358, 7.717, 6.398]], "Si": [[7.596, 9.432, 8.419], [1.837, 9.242, 6.649], [7.876, 6.079, 3.538], [8.608, 8.147, 1.642], [3.897, 7.039, 6.653], [2.541, 9.421, 9.516], [9.358, 5.385, 7.926], [0.652, 0.186, 11.044], [4.607, 3.89, 10.678], [10.518, 10.46, 2.034], [2.61, 2.227, 0.681], [1.121, 6.796, 2.516], [0.313, 3.84, 6.42], [9.424, 3.491, 4.543], [8.484, 1.385, 2.567], [3.182, 4.251, 5.917], [7.964, 6.897, 10.088], [9.813, 0.168, 8.823], [5.059, 2.541, 7.855], [5.088, 6.395, 2.485], [4.592, 11.209, 0.916], [8.505, 7.748, 5.973], [5.815, 8.078, 4.886], [5.087, 11.112, 9.202], [10.984, 8.812, 4.452], [2.781, 4.334, 2.997]]}}, "structure_relaxed_by_dft": {"cubic_cell_side_angstrom": 11.29, "positions_angstrom": {"Al": [[7.158, 4.089, 9.553], [6.747, 10.366, 3.165], [3.509, 8.246, 0.851], [8.16, 2.469, 7.287], [0.883, 0.649, 6.879], [3.0, 6.397, 9.721]], "B": [[6.973, 2.822, 0.516], [0.711, 6.042, 11.276]], "O": [[5.69, 3.452, 0.49], [0.685, 2.307, 6.69], [9.492, 8.39, 4.93], [8.885, 1.39, 8.386], [1.302, 5.855, 10.186], [4.024, 5.369, 10.626], [6.392, 10.503, 8.454], [6.124, 9.578, 4.605], [6.564, 5.744, 2.669], [2.91, 8.172, 6.039], [2.12, 10.828, 6.466], [2.248, 7.628, 1.839], [7.444, 9.002, 2.286], [7.74, 2.953, 10.698], [3.965, 5.647, 5.773], [8.5, 4.824, 4.263], [2.826, 8.043, 10.431], [8.901, 2.687, 5.793], [10.912, 10.189, 3.604], [8.207, 4.169, 8.11], [10.909, 4.024, 4.952], [1.685, 8.857, 8.219], [3.327, 2.904, 10.682], [3.91, 3.232, 6.945], [1.682, 10.604, 10.131], [0.483, 8.935, 5.818], [7.388, 2.154, 1.622], [1.229, 1.654, 0.065], [3.664, 9.911, 0.72], [1.72, 4.648, 6.463], [3.956, 9.938, 8.998], [10.935, 11.162, 7.698], [7.85, 8.858, 6.883], [8.928, 6.87, 2.647], [1.582, 5.411, 3.204], [5.31, 0.187, 10.74], [3.544, 6.627, 8.137], [9.937, 9.034, 1.486], [9.399, 2.574, 3.222], [4.523, 1.134, 8.427], [4.88, 7.336, 3.794], [10.553, 0.364, 10.243], [5.616, 11.048, 2.09], [7.241, 8.096, 9.26], [8.384, 7.444, 0.208], [0.227, 7.592, 3.538], [8.981, 6.401, 6.706], [5.403, 3.569, 9.18], [3.053, 3.588, 4.42], [4.909, 7.294, 1.176], [2.293, 3.314, 1.837], [3.581, 1.127, 1.279], [7.773, 0.413, 3.615], [10.693, 4.582, 7.57], [7.322, 7.139, 4.827], [9.542, 0.422, 1.772], [0.54, 10.697, 1.153], [6.452, 2.395, 7.153], [0.193, 6.236, 1.134], [9.287, 6.277, 9.277], [4.079, 5.123, 2.505], [8.924, 10.083, 8.962], [6.918, 5.668, 10.138], [5.365, 7.698, 6.391]], "Si": [[7.58, 9.414, 8.401], [1.84, 9.232, 6.635], [7.865, 6.071, 3.526], [8.602, 8.139, 1.642], [3.9, 7.024, 6.642], [2.528, 9.403, 9.495], [9.341, 5.379, 7.92], [0.651, 0.182, 11.031], [4.592, 3.889, 10.666], [10.505, 10.447, 2.032], [2.603, 2.224, 0.678], [1.112, 6.774, 2.506], [0.318, 3.851, 6.413], [9.419, 3.495, 4.536], [8.478, 1.388, 2.568], [3.183, 4.245, 5.904], [7.938, 6.888, 10.076], [9.804, 0.156, 8.811], [5.049, 2.536, 7.846], [5.078, 6.388, 2.472], [4.589, 11.192, 0.92], [8.487, 7.733, 5.959], [5.804, 8.071, 4.877], [5.074, 11.091, 9.187], [10.969, 8.803, 4.447], [2.774, 4.326, 2.996]]}}, "run_times": ["melt and quench on the learned potential PET-MAD-S 1.6 (with VASP's single points, to correct its pressure), 6 runs (98 atoms): 5,782 to 10,443 s each on 4 vCPUs (AMD EPYC).", "r²SCAN+rVV10 relaxation in VASP, 6 runs (98 atoms): 225 to 1,496 s each on 16 vCPUs (AMD EPYC, Intel Xeon).", "r²SCAN response to a field in VASP, 4 runs (98 atoms): 878 to 1,604 s each on 16 vCPUs (AMD EPYC, Intel Xeon).", "r²SCAN+rVV10 force constants in VASP, 4 runs (98 atoms): 401 to 1,010 s each on 16 vCPUs (AMD EPYC, Intel Xeon).", "r²SCAN+rVV10 elastic constants in VASP, 6 runs (98 atoms): 596 to 1,481 s each on 16 vCPUs (AMD EPYC).", "HSE06 levels in VASP, 4 runs (98 atoms): 117 to 183 s each on 16 vCPUs (AMD EPYC).", "r²SCAN optical spectrum in VASP, 4 runs (98 atoms): 370 to 722 s each on 16 vCPUs (AMD EPYC, Intel Xeon).", "r²SCAN response to a field in VASP (again, by damped steps, as the Born charges had missed their sum rule) (98 atoms): 1,934 s on 16 vCPUs (AMD EPYC)."]}